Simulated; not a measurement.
{"title": "Ligand exchange on a hydrogen-ended face, on Ge(100)-(2×1), with one H on each dimer atom: WF₆ binds at Ge–H and loses F as HF", "sort": "ligand exchange on a hydrogen-ended face", "process": "Steps of this sort occur in a precursor's half-cycle of atomic layer deposition. These molecules and this surface are one of many combinations that were calculated for comparison, and need not be a working process.", "equation": "Ge–H* + WF₆ → Ge–WF₅* + HF", "notation": "A star marks what is bound to the surface.", "surface": "Ge(100)-(2×1), with one H on each dimer atom", "molecules": ["WF₆, tungsten hexafluoride", "HF, hydrogen fluoride"], "series": [{"series": "on several surfaces: WF₆ binds at X–H and loses F as HF", "what_changes": "the surface", "here": "Ge(100)-(2×1), with one H on each dimer atom"}], "method": {"slab": "The slab was cut from the bulk crystal, with 7 atomic layers and an H-capped back. The lowest 2 layers and their H are held. The cell has r²SCAN+rVV10's own lattice constants. For this record DFT relaxed all but the 32 held atoms of the slab's 80 (Ge₅₆H₂₄), in a periodic cell of 11.31 by 11.31 Å at 90° (1.28 nm²) that is 27.5 Å high.", "dft": "Plane-wave PAW DFT in our DFT code, with a cutoff of 570 eV (around which the plane waves fade out), a 2×2 mesh of k-points shifted from Γ by 0.5 and 0.5 of a step, Gaussian smearing of 0.01 eV and a dipole correction. Each gas is one molecule in a box, at the same cutoff. Structures were converged on r²SCAN+rVV10's own forces, to 0.03 eV/Å unless a doubt says otherwise, by our optimiser, in which a learned potential only chooses the next point. Each energy is then a single point with a search for lower electronic states, magnetic ones included. The values in HSE06-D3(BJ), rev-vdW-DF2 and RPBE are such single points on r²SCAN+rVV10's structures, and not those methods' own minima or saddles. RPBE has no dispersion term, so can put a state that dispersion binds, as it does a large adsorbed molecule, far too high.", "search": "Paths were searched with the potential PET-MAD (PET-MAD-S 1.6, learned from r²SCAN without spin), with D3(BJ) added. From 2 choices of reacting atoms it relaxed 215 poses with the bonds half made, tried to climb from 27 of them to saddles, and drove the bonds from 20 other starts, and found 41 paths, repeats included. A second learned potential made 148 further searches for saddles and relaxed 200 poses of the adsorbed gas. 7 of the lowest paths were then tried in DFT. The record gives one that runs downhill from the gas if there is one, and otherwise the lowest, preferring those without side reactions. Each saddle has a negative curvature in DFT, and was followed down on both sides. A lower path, or another reaction altogether, may exist. Any barrier between the gas and the path's start wasn't searched for in DFT.", "clusters": "A value “on a cluster” is the slab's in HSE06-D3(BJ), plus the named method's less HSE06-D3(BJ)'s on H10F6Ge4W, which is cut from each structure around the reacting atoms, with H on its 8 cut bonds. A gas is its own cluster. Those runs are our DFT code's, all-electron and scalar-relativistic, with the functionals in x2c-TZVPPall with added diffuse functions, and with no counterpoise correction. Whatever the cluster leaves out, such as most of a molecule's binding by dispersion, stays the hybrid's. As a test of the cut, the change from r²SCAN+rVV10 to HSE06-D3(BJ) in the barrier differs by 0.02 eV between cluster and slab, or 1% of that value.", "zero_point_terms": "They are harmonic, from the vibrations of 13 atoms at and around the reacting bonds, with all the others held. Each is for r²SCAN+rVV10's own states, and needn't suit a method whose value is between others.", "warnings": "The optimiser's points go through the program's interface for dynamics, which can warn of a trajectory's energy whenever the search jumps to an unrelated structure. A real change of electronic state at a given structure shows against its single point, and is then listed as a doubt."}, "known_errors": ["This sort of step hasn't been checked against measurements. Where 17 of our saddles' energies from the gas were set against experiments, mostly for small molecules on silicon and metals, r²SCAN+rVV10 was off by 0.38 eV on average (70% of their mean size), and too low in 16. On the same structures the error was 0.30 eV (55%) in rev-vdW-DF2, 0.28 eV (51%) in RPBE.", "In 97 random steps of this kind, searched with one potential, a second search with twice the tries found a path more than 0.1 eV lower, or one with no barrier, in 16, where barriers averaged 0.9 eV. Three slower ones hadn't ended, and neither search can find a mechanism that wasn't among its routes.", "On our structures, mostly of non-metals, VASP's single points repeated 133 of r²SCAN+rVV10's barriers to 0.008 eV on average (1% of their mean size), and 159 reaction energies to 0.012 eV (1%). A finer k-mesh moved such values by under 0.01 eV on average (under 1%), and by 0.17 eV at most.", "Energies are electronic ones, extrapolated to no smearing, with no zero-point, thermal or entropy terms and no spin–orbit coupling. They hold for this slab and coverage, and the slab's size wasn't varied for this case."], "reacting_bonds": {"site_and_mechanism": "at a GeH bonded to three Ge, with that group's own hydrogen", "bonds_to_form": ["H74–F83", "W81–Ge50"], "bonds_to_break": ["Ge50–H74"], "bonds_free_to_break_or_stay": ["W81–F83"]}, "outcome": "One saddle was found on the path.", "values": [{"quantity": "barrier", "definition": "The energy of the saddle less that of the adsorbed complex. The path itself starts 0.37 eV above the latter, and no barrier between those two was calculated.", "eV": {"r²SCAN+rVV10": 1.59, "HSE06-D3(BJ)": 1.64, "rev-vdW-DF2": 1.58, "RPBE": 1.81, "ωB97M-V on a cluster": 1.84}, "agreement": "The slab's 3 methods with dispersion span 0.06 eV, or 4% of r²SCAN+rVV10's value.", "zero_point_term_to_add_eV": {"r²SCAN+rVV10": -0.04}}, {"quantity": "saddle's energy from the gas", "definition": "The energy of the saddle less that of the reactants apart. It's negative where the saddle lies below the gas's level.", "eV": {"r²SCAN+rVV10": 1.24, "HSE06-D3(BJ)": 1.23, "rev-vdW-DF2": 1.28, "RPBE": 2.01, "ωB97M-V on a cluster": 1.45}, "agreement": "The slab's 3 methods with dispersion agree on the sign, and span 0.05 eV, or 4% of r²SCAN+rVV10's value. RPBE, without dispersion, has the same sign as r²SCAN+rVV10.", "zero_point_term_to_add_eV": {"r²SCAN+rVV10": -0.05}}, {"quantity": "reverse barrier", "definition": "The energy of the saddle less that of the path's end.", "eV": {"r²SCAN+rVV10": 0.63, "HSE06-D3(BJ)": 0.89, "rev-vdW-DF2": 0.6, "RPBE": 0.58, "ωB97M-V on a cluster": 1.0}, "agreement": "The slab's 3 methods with dispersion span 0.29 eV, or 46% of r²SCAN+rVV10's value.", "zero_point_term_to_add_eV": {"r²SCAN+rVV10": -0.11}}, {"quantity": "largest rise", "definition": "Each method's own largest rise from one state to a later one, between the reactants and the products, among the states that it calculated. In r²SCAN+rVV10 it's from the adsorbed complex to the saddle.", "eV": {"r²SCAN+rVV10": 1.59, "HSE06-D3(BJ)": 1.64, "rev-vdW-DF2": 1.58, "RPBE": 2.01, "ωB97M-V on a cluster": 1.84}, "agreement": "The slab's 3 methods with dispersion span 0.06 eV, or 4% of r²SCAN+rVV10's value.", "zero_point_term_to_add_eV": {"r²SCAN+rVV10": -0.04}}, {"quantity": "adsorption energy", "definition": "The energy of the adsorbed complex less that of the reactants apart. It's negative where the gas binds, before it reacts. Only places near the reacting sites were searched.", "eV": {"r²SCAN+rVV10": -0.35, "HSE06-D3(BJ)": -0.41, "rev-vdW-DF2": -0.3, "RPBE": 0.2, "ωB97M-V on a cluster": -0.39}, "agreement": "The slab's 3 methods with dispersion agree on the sign, and span 0.11 eV, or 31% of r²SCAN+rVV10's value. RPBE, without dispersion, has the opposite sign to r²SCAN+rVV10.", "zero_point_term_to_add_eV": {"r²SCAN+rVV10": 0.0}}, {"quantity": "reaction energy", "definition": "The energy of the products apart less that of the reactants apart. It's negative where the step releases energy. The surface after was relaxed from this path's end, and may not be in its lowest form.", "eV": {"r²SCAN+rVV10": 0.86, "HSE06-D3(BJ)": 0.49, "rev-vdW-DF2": 0.82, "RPBE": 1.29, "ωB97M-V on a cluster": 0.63}, "agreement": "The slab's 3 methods with dispersion agree on the sign, and span 0.37 eV, or 43% of r²SCAN+rVV10's value. RPBE, without dispersion, has the same sign as r²SCAN+rVV10.", "zero_point_term_to_add_eV": {"r²SCAN+rVV10": 0.0}}, {"quantity": "reaction energy before anything leaves", "definition": "The energy of the path's end less that of the reactants apart.", "eV": {"r²SCAN+rVV10": 0.61, "HSE06-D3(BJ)": 0.35, "rev-vdW-DF2": 0.68, "RPBE": 1.43, "ωB97M-V on a cluster": 0.45}, "agreement": "The slab's 3 methods with dispersion agree on the sign, and span 0.33 eV, or 54% of r²SCAN+rVV10's value. RPBE, without dispersion, has the same sign as r²SCAN+rVV10.", "zero_point_term_to_add_eV": {"r²SCAN+rVV10": 0.06}}, {"quantity": "desorption energy of what leaves", "definition": "The energy of the products apart less that of the path's end. It includes the surface's relaxation afterwards, and no barrier to it was searched for.", "eV": {"r²SCAN+rVV10": 0.25, "HSE06-D3(BJ)": 0.14, "rev-vdW-DF2": 0.14, "RPBE": -0.14, "ωB97M-V on a cluster": 0.18}, "agreement": "The slab's 3 methods with dispersion agree on the sign, and span 0.11 eV, or 44% of r²SCAN+rVV10's value. RPBE, without dispersion, has the opposite sign to r²SCAN+rVV10.", "zero_point_term_to_add_eV": {"r²SCAN+rVV10": -0.06}}], "rate_constants": {"about": "log₁₀ of rates in s⁻¹ over one saddle at one site, by harmonic transition-state theory. Each takes its method's energies, and r²SCAN+rVV10's quantum vibrations of the atoms that the zero-point terms cover, with those under 50 cm⁻¹ raised to that. The spread is that of the methods with dispersion. It isn't the whole error, since tunnelling, other paths, anharmonic motion and the other atoms' entropy are left out. None is given where a barrier is too low for the theory, or from a molecule that the method binds by under 3kT. They haven't been checked against measurements, and aren't rates of growth or etching.", "tables": [{"of": "From the gas over the saddle. It's for a free site and an ideal gas at 1 Torr, and holds while adsorbed molecules mostly desorb again. None is given where they would mostly fill the site.", "rates": [{"celsius": 100, "log10_per_second": {"r²SCAN+rVV10": -15.3, "HSE06-D3(BJ)": -15.3, "rev-vdW-DF2": -15.9, "RPBE": -25.7, "ωB97M-V on a cluster": -18.2}, "spread_in_decades": 2.9}, {"celsius": 200, "log10_per_second": {"r²SCAN+rVV10": -11.7, "HSE06-D3(BJ)": -11.7, "rev-vdW-DF2": -12.2, "RPBE": -20.0, "ωB97M-V on a cluster": -14.0}, "spread_in_decades": 2.3}, {"celsius": 300, "log10_per_second": {"r²SCAN+rVV10": -9.4, "HSE06-D3(BJ)": -9.4, "rev-vdW-DF2": -9.7, "RPBE": -16.2, "ωB97M-V on a cluster": -11.2}, "spread_in_decades": 1.8}, {"celsius": 400, "log10_per_second": {"r²SCAN+rVV10": -7.7, "HSE06-D3(BJ)": -7.7, "rev-vdW-DF2": -8.0, "RPBE": -13.5, "ωB97M-V on a cluster": -9.3}, "spread_in_decades": 1.6}]}, {"of": "From the adsorbed complex over the saddle. The molecule can desorb instead, so this doesn't rank gases by how readily they react.", "rates": [{"celsius": 100, "log10_per_second": {"r²SCAN+rVV10": -8.9, "HSE06-D3(BJ)": -9.6, "rev-vdW-DF2": -8.7, "RPBE": null, "ωB97M-V on a cluster": -12.2}, "spread_in_decades": 3.5}, {"celsius": 200, "log10_per_second": {"r²SCAN+rVV10": -4.5, "HSE06-D3(BJ)": -5.1, "rev-vdW-DF2": -4.4, "RPBE": null, "ωB97M-V on a cluster": -7.1}, "spread_in_decades": 2.7}, {"celsius": 300, "log10_per_second": {"r²SCAN+rVV10": -1.7, "HSE06-D3(BJ)": -2.1, "rev-vdW-DF2": -1.5, "RPBE": null, "ωB97M-V on a cluster": -3.8}, "spread_in_decades": 2.3}, {"celsius": 400, "log10_per_second": {"r²SCAN+rVV10": 0.4, "HSE06-D3(BJ)": 0.0, "rev-vdW-DF2": 0.5, "RPBE": null, "ωB97M-V on a cluster": -1.5}, "spread_in_decades": 2.0}]}, {"of": "Backwards from the path's end over the saddle. The molecule can desorb instead, so this doesn't rank gases by how readily they react.", "rates": [{"celsius": 100, "log10_per_second": {"r²SCAN+rVV10": 4.8, "HSE06-D3(BJ)": null, "rev-vdW-DF2": null, "RPBE": null, "ωB97M-V on a cluster": -0.2}}, {"celsius": 200, "log10_per_second": {"r²SCAN+rVV10": 6.2, "HSE06-D3(BJ)": null, "rev-vdW-DF2": null, "RPBE": null, "ωB97M-V on a cluster": 2.3}}, {"celsius": 300, "log10_per_second": {"r²SCAN+rVV10": 7.1, "HSE06-D3(BJ)": null, "rev-vdW-DF2": null, "RPBE": null, "ωB97M-V on a cluster": null}}, {"celsius": 400, "log10_per_second": {"r²SCAN+rVV10": 7.8, "HSE06-D3(BJ)": null, "rev-vdW-DF2": null, "RPBE": null, "ωB97M-V on a cluster": null}}]}]}, "notes": ["A separate search over sites and conformers found no product of this equation alone that lies more than 0.05 eV below this path's."], "states": {"about": "All of these are r²SCAN+rVV10's, unless a key names another method. An atom's number is its place in the cell, and a bonded neighbour is any atom within about 1.3 times the sum of the covalent radii, which at a saddle can be a mere contact. Energies count from the surface before the step, with any arriving gas far away. An imaginary wavenumber is from DFT's curvature along a direction that the optimiser's model gave, so its size is a lower limit. Stiff vibrations are the harmonic ones above 1300 cm⁻¹, of the atoms around the reacting bonds alone. Bader's charges are left out where their basins were doubtful, and on a slab with covalent bonds between like atoms, where their signs can mislead. Löwdin's are on another scale, and are too positive by the electrons that their orbitals miss, as their mean shows. A slab's gap and edges are those of the whole thin slab at its k-points, surface states and underside included, so they aren't the material's own. Those points omit Γ, so they can overstate even the slab's gap, and serve only to compare states. Where a molecule has no bound empty level, its LUMO is a state of its box. The dipole is the whole cell's, and is positive where its positive end is on top.", "in_order": [{"state": "the surface before the step", "is": "a minimum", "lengths_Å": {"Ge50–H74": 1.54}, "stiff_vibrations_per_cm": [2048, 2056], "bonded_neighbours_Å": {"Ge50": "H74 1.54, Ge42 2.45, Ge47 2.45, Ge53 2.50", "H74": "Ge50 1.54"}, "loewdin_charges_e": {"Ge50": 0.1, "H74": -0.02, "mean of all atoms": 0.03}, "gap_eV": {"r²SCAN+rVV10": 1.39, "HSE06-D3(BJ)": 1.79}, "band_edges_from_the_vacuum_eV": {"r²SCAN+rVV10": {"highest_filled": -4.93, "lowest_empty": -3.54}, "HSE06-D3(BJ)": {"highest_filled": -5.11, "lowest_empty": -3.32}}, "dipole_e_Å": -0.01}, {"state": "the arriving gas", "is": "a molecule of WF₆", "lengths_Å": {"W81–F83": 1.84}, "bonded_neighbours_Å": {"W81": "F87 1.84, F86 1.84, F85 1.84, F82 1.84, F83 1.84, F84 1.84", "F83": "W81 1.84"}, "loewdin_charges_e": {"W81": 2.41, "F83": -0.36, "mean of all atoms": 0.04}, "homo_lumo_gap_eV": {"r²SCAN+rVV10": 5.94, "HSE06-D3(BJ)": 7.39}}, {"state": "the adsorbed complex", "is": "a minimum off the path, the lowest that was found with the gas whole, which may lie at another site", "energy_eV": -0.35, "lengths_Å": {"W81–F83": 1.84, "F86–Ge47": 3.37, "F86–Ge44": 3.37}, "stiff_vibrations_per_cm": [2054, 2073], "bonded_neighbours_Å": {"Ge44": "Ge36 2.45, Ge51 2.45, Ge52 2.45, Ge39 2.48", "Ge47": "Ge38 2.45, Ge55 2.45, Ge50 2.45, Ge39 2.48", "W81": "F85 1.84, F83 1.84, F82 1.84, F84 1.84, F87 1.84, F86 1.85", "F83": "W81 1.84", "F86": "W81 1.85"}, "loewdin_charges_e": {"Ge44": 0.02, "Ge47": 0.02, "W81": 2.38, "F83": -0.37, "F86": -0.39, "mean of all atoms": 0.03}, "gap_eV": {"r²SCAN+rVV10": 0.02, "HSE06-D3(BJ)": 0.12}, "dipole_e_Å": -0.2}, {"state": "the path's start", "is": "a minimum", "energy_eV": 0.02, "lengths_Å": {"H74–F83": 2.36, "W81–Ge50": 3.52, "Ge50–H74": 1.59, "W81–F83": 1.87}, "other_bonds_since_the_reactants": "H74–W81 formed"}, {"state": "the saddle", "is": "a saddle", "energy_eV": 1.24, "lengths_Å": {"H74–F83": 1.2, "W81–Ge50": 2.99, "Ge50–H74": 1.79, "W81–F83": 2.11}, "angles_deg": {"Ge50–H74–F83": 173, "W81–F83–H74": 72, "H74–Ge50–W81": 43, "F83–W81–Ge50": 69}, "imaginary_wavenumber_per_cm": 805, "stiff_vibrations_per_cm": [2075], "bonded_neighbours_Å": {"Ge50": "H74 1.79, Ge42 2.44, Ge47 2.48, Ge53 2.49, W81 2.99", "H74": "F83 1.20, Ge50 1.79, W81 2.09", "W81": "F85 1.84, F87 1.85, F82 1.85, F86 1.85, F84 1.89, F83 2.11, H74 2.09, Ge50 2.99", "F83": "H74 1.20, W81 2.11"}, "loewdin_charges_e": {"Ge50": -0.02, "H74": 0.24, "W81": 2.22, "F83": -0.42, "mean of all atoms": 0.03}, "gap_eV": {"r²SCAN+rVV10": 0.72, "HSE06-D3(BJ)": 1.24}, "dipole_e_Å": -0.42}, {"state": "the path's end", "is": "a minimum", "energy_eV": 0.61, "lengths_Å": {"H74–F83": 0.94, "W81–Ge50": 2.63, "Ge50–H74": 3.81, "W81–F83": 3.19}, "stiff_vibrations_per_cm": [2069, 3752], "bonded_neighbours_Å": {"Ge50": "Ge47 2.45, Ge42 2.46, Ge53 2.50, W81 2.63", "H74": "F83 0.94", "W81": "F84 1.85, F87 1.85, F82 1.85, F85 1.86, F86 1.87, Ge50 2.63", "F83": "H74 0.94"}, "loewdin_charges_e": {"Ge50": -0.04, "H74": 0.49, "W81": 2.1, "F83": -0.45, "mean of all atoms": 0.03}, "gap_eV": {"r²SCAN+rVV10": 0.64, "HSE06-D3(BJ)": 1.18}, "dipole_e_Å": -0.26}, {"state": "the surface after the step", "is": "a minimum", "lengths_Å": {"W81–Ge50": 2.6}, "stiff_vibrations_per_cm": [2068], "bonded_neighbours_Å": {"Ge50": "Ge47 2.44, Ge42 2.48, Ge53 2.49, W81 2.60", "W81": "F84 1.85, F82 1.86, F85 1.86, F87 1.86, F86 1.89, Ge50 2.60"}, "loewdin_charges_e": {"Ge50": -0.03, "W81": 2.07, "mean of all atoms": 0.03}, "gap_eV": {"r²SCAN+rVV10": 0.64, "HSE06-D3(BJ)": 1.15}, "band_edges_from_the_vacuum_eV": {"r²SCAN+rVV10": {"highest_filled": -5.32, "lowest_empty": -4.68}, "HSE06-D3(BJ)": {"highest_filled": -5.52, "lowest_empty": -4.37}}, "dipole_e_Å": -0.28}, {"state": "the leaving gas", "is": "a molecule of HF", "lengths_Å": {"H74–F83": 0.92}, "stiff_vibrations_per_cm": [4094], "bonded_neighbours_Å": {"H74": "F83 0.92", "F83": "H74 0.92"}, "loewdin_charges_e": {"H74": 0.53, "F83": -0.46, "mean of all atoms": 0.04}, "homo_lumo_gap_eV": {"r²SCAN+rVV10": 9.74, "HSE06-D3(BJ)": 10.74}}]}, "structures": {"about": "Positions in Å of the reacting groups and the atoms that hold them, with the vacuum along +z. The slab is periodic in its plane, so two bonded atoms may be printed a cell apart. The minima and saddles are r²SCAN+rVV10's.", "the path's start": "Ge42 7.12 6.97 13.98; Ge47 10.00 9.85 13.98; Ge50 9.06 7.91 15.11; Ge53 10.82 6.15 15.25; H74 8.65 8.32 16.60; W81 7.46 9.46 17.83; F82 5.82 9.42 18.71; F83 8.07 10.61 16.49; F84 7.48 7.71 18.43; F85 9.18 9.39 18.51; F86 6.36 8.92 16.41; F87 7.47 11.06 18.78", "the saddle": "Ge42 7.13 6.98 13.98; Ge47 10.00 9.84 13.96; Ge50 9.03 7.92 15.19; Ge53 10.81 6.18 15.27; H74 8.80 9.24 16.39; W81 7.88 8.18 17.94; F82 6.67 7.18 18.91; F83 8.51 10.06 17.21; F84 8.27 6.41 17.40; F85 9.62 8.13 18.54; F86 6.45 8.63 16.86; F87 7.56 9.41 19.29", "the path's end": "Ge42 7.14 6.97 13.98; Ge47 9.98 9.82 13.97; Ge50 9.03 7.95 15.22; Ge53 10.80 6.18 15.27; H74 9.78 11.35 16.75; W81 7.90 8.53 17.53; F82 6.29 7.70 17.90; F83 8.86 11.42 16.58; F84 8.51 6.84 17.97; F85 9.62 9.00 18.05; F86 6.88 9.42 16.24; F87 7.48 10.02 18.55"}, "run_times": ["search for the step's paths with the learned potential PET-MAD and D3(BJ) (87 atoms): 3,103 s on 16 vCPUs (AMD EPYC).", "first guesses at the step's saddles with the learned potential PET-MAD and D3(BJ) (87 atoms): 276 s on 16 vCPUs (AMD EPYC).", "searches for saddles and their ends with a learned potential, and not DFT, 3 runs (87 atoms): 27 to 76 s each on one shared H100.", "turning groups about their bonds, with no energies: 2 s on 4 vCPUs (AMD EPYC).", "relaxations with a learned potential, and not DFT, 2 runs (85 to 87 atoms): 9 to 44 s each on one shared H100.", "checks of the proposed structures with the learned potential PET-MAD and D3(BJ), 2 runs (87 atoms): 45 to 159 s each on 8 vCPUs (AMD EPYC).", "r²SCAN+rVV10 relaxation in our DFT code, with the learned potential PET-MAD choosing the steps, 9 runs (80 to 87 atoms): 104 to 365 s each on 16 vCPUs (AMD EPYC, Intel Xeon).", "r²SCAN+rVV10 single point in our DFT code, with a search for lower electronic states, 12 runs (80 to 87 atoms): 200 to 4,026 s each on 16 vCPUs (AMD EPYC, Intel Xeon).", "r²SCAN+rVV10 relaxation of a molecule in our DFT code, with the learned potential PET-MAD choosing the steps, 2 runs (2 to 7 atoms): 12 to 19 s each on 8 vCPUs (AMD EPYC).", "r²SCAN+rVV10 single point of a molecule in our DFT code, with a search for lower electronic states, 2 runs (2 to 7 atoms): 13 to 31 s each on 8 vCPUs (AMD EPYC).", "r²SCAN+rVV10 search for saddles and their ends in our DFT code, with the learned potential PET-MAD choosing the steps (87 atoms): 2,511 s on 16 vCPUs (AMD EPYC).", "search for the lowest product with the learned potential PET-MAD and D3(BJ) (87 atoms): 202 s on 16 vCPUs (AMD EPYC).", "rev-vdW-DF2 single point of a molecule in our DFT code, with a search for lower electronic states, 2 runs (2 to 7 atoms): 14 to 15 s each on 8 vCPUs (AMD EPYC, Intel Xeon).", "RPBE single point of a molecule in our DFT code, with a search for lower electronic states, 2 runs (2 to 7 atoms): 11 to 14 s each on 8 vCPUs (AMD EPYC, Intel Xeon).", "HSE06-D3(BJ) single point of a molecule in our DFT code, with a search for lower electronic states (7 atoms): 12 s on one H200.", "HSE06-D3(BJ) single point of a molecule in our DFT code, with a search for lower electronic states (2 atoms): 29 s on 8 vCPUs (Intel Xeon).", "rev-vdW-DF2 single point in our DFT code, with a search for lower electronic states (80 atoms): 99 s on 16 vCPUs (AMD EPYC).", "RPBE single point in our DFT code, with a search for lower electronic states (80 atoms): 67 s on 16 vCPUs (AMD EPYC).", "HSE06-D3(BJ) single point in our DFT code, with a search for lower electronic states (80 atoms): 620 s on 16 vCPUs (AMD EPYC).", "rev-vdW-DF2 single points on 4 structures in our DFT code, with a search for lower electronic states (87 atoms): 1,252 s on 16 vCPUs (AMD EPYC).", "RPBE single points on 4 structures in our DFT code, with a search for lower electronic states (87 atoms): 748 s on 16 vCPUs (AMD EPYC).", "HSE06-D3(BJ) single points on 4 structures in our DFT code, with a search for lower electronic states (87 atoms): 3,674 s on 16 vCPUs (AMD EPYC).", "r²SCAN+rVV10 force constants by finite differences in our DFT code, 5 runs (80 to 87 atoms): 1,062 to 3,417 s each on 16 vCPUs (AMD EPYC, Intel Xeon, Intel Xeon 6975P-C).", "r²SCAN+rVV10 force constants by finite differences in our DFT code, 2 runs (2 to 7 atoms): 47 to 131 s each on 8 vCPUs (AMD EPYC, Intel Xeon).", "single points of a molecule or a capped cluster in HSE06-D3(BJ), ωB97M-V, r²SCAN+rVV10, in a triple-zeta basis, in our DFT code, 7 runs (2 to 21 atoms): 5 to 88 s each on 8 vCPUs (AMD EPYC, Intel Xeon)."]}